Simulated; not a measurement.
{"formula": "ScAu2Sn", "space_group": "Fm-3m", "property": "Mössbauer parameters", "of": {"nucleus": "197Au"}, "method": {"name": "r²SCAN", "program": "dft", "known_error": "In our tests on ten salts, and no alloy, its splittings missed the measured ones by 0.4 mm/s on average, and by as much where they were small."}, "notes": ["The parameters are for atoms at rest. They are calculated with harder PAW data than usual. Velocities are for the γ ray of 77.3 keV.", "The line was fitted to shifts from −1.47 to +2.45 mm/s, so one outside that range may be further off.", "The values leave out spin–orbit coupling."], "values": {"sites": {"Au": {"isomer_shift_mm_per_s": null, "quadrupole_splitting_mm_per_s": 0}}}, "structure": {"cell": {"a": 6.795}, "sites": [["Sc", "4a", 0, 0, 0], ["Au", "8c", 0.25, 0.25, 0.25], ["Sn", "4b", 0.5, 0.5, 0.5]], "relaxed_in": "r²SCAN", "starting_structure": "a calculated one from the Alexandria database"}, "ground_state": {"method": "r²SCAN", "program": "dft", "energy_above_hull_meV_per_atom": 108, "magnetic_order": "none"}, "notes_on_the_results": {"notes": ["At Au the isomer shift comes out as +4.43 mm/s.", "By Löwdin's projections, Au's d orbitals hold 9.65 electrons. These counts move charge from anions to cations, so they compare only between sites with like neighbours, and to about 0.03 electron.", "The isomer shift is against a source in Pt, from the density at the nucleus by a straight line that is fitted to the measured shifts of 12 sites. It misses those by nearly a fifth of their range, so the shift isn't given as a value."]}, "run_times": {"this_property": ["r²SCAN single point with electric field gradients, 2 runs (4 atoms, 800 eV cutoff): 22 s (17×17×17 k-mesh) and 45 s (23×23×23 k-mesh) on 4 vCPUs (AMD EPYC).", "r²SCAN single point (4 atoms, 14×14×14 k-mesh): 8 s on 4 vCPUs (AMD EPYC).", "Together these used 5.0 vCPU-minutes."]}}